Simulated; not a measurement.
{"formula": "SrIn2As2", "space_group": "P6_3/mmc", "property": "the elastic constants, and the bulk, shear and Young's moduli, in HSE06+D3", "method": {"name": "small strains in HSE06, starting from the crystal as relaxed in HSE06+D3", "program": "dft", "run_in": "HSE06+D3", "as_run": ["The DFT code strained the relaxed crystal in HSE06+D3. Its stresses are corrected for a coarse k-mesh by runs of r²SCAN+rVV10."], "in_general": "The crystal is relaxed in HSE06, with D3 dispersion if its ground state is in HSE06+D3 or has layers, chains or molecules, and strained slightly along each independent direction, in its magnetic order. Each cell's atoms are relaxed on a coarse k-mesh, and r²SCAN's change of stress on a fine one corrects for that, except in magnetic, correlated or nearly gapless insulators. The moduli are Hill's means at 0 K. The DFT code relaxes the crystal and each strained cell's atoms, and gives the stresses. Our own scripts combine them and fit the constants.", "caveats": ["Those differ slightly, which adds to the error of any difference between the runs, and can by itself fail a check."]}, "notes": ["The DFT code strained the relaxed crystal in HSE06+D3. Its stresses are corrected for a coarse k-mesh by runs of r²SCAN+rVV10."], "values": {"bulk_modulus_in_HSE06+D3_in_GPa": 57, "shear_modulus_in_HSE06+D3_in_GPa": 35, "Young's_modulus_in_HSE06+D3_in_GPa": 87}, "structure": {"cell": {"a": 4.177, "c": 17.894}, "sites": [["Sr", "2a", 0, 0, 0], ["In", "4f", "1/3", "2/3", 0.1733], ["As", "4f", "1/3", "2/3", 0.6083]], "relaxed_in": "HSE06+D3", "starting_structure": "a calculated one from the Materials Project"}, "notes_on_the_results": {"notes": ["Elastic constants in GPa (atoms relaxed under strains of about 1%, x along a and y in the plane of a and b): C₁₁ = 106, C₁₂ = 32.1, C₁₃ = 32.4, C₃₃ = 103, C₄₄ = 32.4.", "A polycrystal, by Hill's mean: bulk modulus 56.5 GPa, shear modulus 34.9 GPa, Young's modulus 86.8 GPa, Poisson's ratio 0.24.", "Held at HSE06+D3's lattice and not its own, and with its atoms relaxed, r²SCAN+rVV10 gives a bulk modulus of 62.1 GPa and a shear modulus of 34.3 GPa."]}, "run_times": {"this_calculation": ["r²SCAN+rVV10 relaxation in a fixed cell for the elastic constants, 5 runs (10 atoms, 784 k-points, 4 steps): 25 s to 1.9 min each on 16 vCPUs, summing to 5.5 min.", "HSE06+D3 relaxation in a fixed cell for the elastic constants, 4 runs (10 atoms, 54 k-points): from 30 s (4 steps) to 47 s (3 steps) on 16 vCPUs, summing to 2.5 min.", "r²SCAN+rVV10 single point for the elastic constants, 4 runs (10 atoms, 54 k-points): 5 to 7 s each on 4 vCPUs (AMD EPYC), summing to 25 s.", "r²SCAN+rVV10 single point for the elastic constants, 4 runs (10 atoms, 784 k-points): 15 to 28 s each on 16 vCPUs, summing to 81 s.", "Together these used 2.5 vCPU-hours."]}}